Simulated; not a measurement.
{"formula": "Li2Mg3PaSe6", "space_group": "C2/m", "property": "effective masses", "method": {"name": "r²SCAN without spin–orbit coupling or phonons, as the bare bands' conductivity masses, averaged over each edge's carriers at 300 K", "program": "The DFT code and BoltzTraP2 26.3.1"}, "notes": ["A carrier's mass is the harmonic mean over directions.", "The distance to the next band is the least at one k-point, among the states within 0.1 eV of the edge.", "The moments are held in their order, which a real crystal may have lost at 300 K. Another order, even of nearly the same energy, can halve or double a heavy mass.", "Values are capped at 50 mₑ. A heavier mass is only rough, and the interpolation's noise can make it far too light.", "In reality an actinide's 5f bands are much changed by spin–orbit coupling and by correlation, which are left out, so the figures for any edge that is made of them are only a rough guide.", "The remaining notes are on the crystal's structure and ground state.", "Few compounds of Pa have been made, so a missing competing phase is likelier than usual.", "A partly filled 5f shell has several states in r²SCAN, and a calculation can end in one that is up to 0.1 eV per atom above the lowest, with another gap and another ranking of the magnetic orders.", "r²SCAN puts the filled 5f levels of protactinium too high and the empty ones too low, so the real gap may be much wider than r²SCAN's.", "With spin–orbit coupling a gap in r²SCAN is usually too narrow, so it needn't be nearer the real one than the gap without.", "r²SCAN can choose the wrong magnetic order, or give one to a crystal that really has none."], "caution": "Some of these results are doubtful; see the notes after them.", "values": {"electron_mass_mₑ": 5.6, "electron_masses_by_direction_mₑ": {"at 2° from a": 3.8, "along b": 4.2, "at 2° from the normal to the ab plane": 34}, "electron_density_of_states_mass_mₑ": 6.3, "effective_density_of_conduction_states_at_300_K_per_cm3": 3.9e+20, "distance_to_the_next_conduction_band_of_its_spin_eV": 0.0, "hole_mass_mₑ": "over 50", "hole_masses_by_direction_mₑ": {"along b": "over 50", "along a": "over 50", "normal to the ab plane": "over 50"}, "hole_density_of_states_mass_mₑ": 21, "effective_density_of_valence_states_at_300_K_per_cm3": 2.4e+21, "distance_to_the_next_valence_band_of_its_spin_eV": 1.6}, "structure": {"cell": {"a": 6.828, "b": 11.817, "c": 6.856, "beta": 109.53}, "sites": [["Li", "4g", 0, 0.1668, 0], ["Mg", "2c", 0, 0, 0.5], ["Mg", "4h", 0, 0.3357, 0.5], ["Pa", "2b", 0, 0.5, 0], ["Se", "4i", 0.2489, 0, 0.2572], ["Se", "8j", 0.2455, 0.168, 0.7378]], "relaxed_in": "r²SCAN", "starting_structure": "a calculated one from the Alexandria database"}, "ground_state": {"method": "r²SCAN", "program": "dft", "energy_above_hull_meV_per_atom": 1, "magnetic_order": "antiferromagnetic", "kind_of_order_is_decided_in_this_method": false}, "notes_on_the_results": {"notes": ["Holes: 130 mₑ along b, 140 along a and 2500 normal to the ab plane, with a harmonic mean of 200. Their density-of-states mass, with all bands and valleys, is 20.8 mₑ. At the edge's own wavevector, the next band of its spin lies 1.69 eV lower. Among the states within 0.1 eV of the edge, that vertical distance falls to about 1.60 eV.", "The gap of these bands, 1.04 eV, is well under HSE06's, 2.68, so their edges may be other states than the real ones, or have other shapes.", "The magnetic cell is twice as large as the crystal's primitive cell. That folds the bands, so the next band can be the same one, brought from another wavevector.", "The remaining notes are on the crystal's structure and ground state.", "The ground state's moments on protactinium are the spins alone, without the orbital moments that spin–orbit coupling brings. The real moments on protactinium, and their order, may be quite different, or they may vanish.", "The magnetic order is undecided, since the lowest states are too close to rank with confidence.", "The gap depends on the order: in r²SCAN and on the same k-points, another state, with a net moment of 1.0 μB per formula unit, has a gap that is 0.09 eV narrower.", "The ground state's band edges weren't searched for again with spin–orbit coupling, so its gap with that may be too wide."], "on_the_method": {"known_error": "We have no test on magnets or on bands as narrow as its electrons' and holes', whose masses depend strongly on the functional, and whose real carriers often hop as small polarons."}}, "run_times": {"this_property": ["r²SCAN single point with band energies, 6 runs (24 atoms, 96 k-points, spin-polarised): from 36 s (bands at 1 k-point) to 4.2 min (bands at 320 k-points) on 16 vCPUs, summing to 10 min.", "BoltzTraP2, band interpolation and Boltzmann transport (24 atoms, 10 bands, 278 irreducible k-points): 6 s on 4 vCPUs (AMD EPYC).", "Together these used 2.8 vCPU-hours."]}}